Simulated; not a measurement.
{"formula": "KAg11V4O16", "space_group": "Pbca", "property": "relaxed structure and ground state", "method": {"name": "BLYP", "program": "dft", "in_general": "The crystal is relaxed with density functional theory in a plane-wave PAW code, using BLYP, a GGA functional, with spin. DFT starts from a learned potential's guess (PET-MAD or PET-OMat) where that lies near the starting structure, and from the starting structure too where the guess goes far. A few collinear magnetic orders are tried wherever a moment survives, and the relaxation keeps the starting symmetry unless such an order lowers it. All this is at 0 K, for perfectly ordered crystals, without zero-point energy, spin–orbit coupling, a Hubbard U or long-range dispersion forces."}, "values": {"volume_Å3_per_atom": 16.48, "density_g_per_cm3": 5.31, "formation_energy_eV_per_atom": -1.35, "band_gap_eV": 1.23, "least_direct_gap_eV": 1.23, "magnetic_order": "none"}, "structure": {"cell": {"a": 10.402, "b": 18.551, "c": 10.928}, "sites": [["K", "4a", 0, 0, 0], ["Ag", "4b", 0, 0, 0.5], ["Ag", "8c", 0.0263, 0.136, 0.2644], ["Ag", "8c", 0.0394, 0.6339, 0.7965], ["Ag", "8c", 0.2347, 0.6218, 0.988], ["Ag", "8c", 0.2197, 0.1171, 0.4795], ["Ag", "8c", 0.2513, 0.2487, 0.7565], ["V", "8c", 0.0006, 0.2443, 0.9727], ["V", "8c", 0.2467, -0.0007, 0.7297], ["O", "8c", 0.084, 0.6844, 0.4435], ["O", "8c", 0.0889, -0.0009, 0.675], ["O", "8c", 0.0767, 0.1942, 0.5729], ["O", "8c", 0.1162, 0.1978, 0.8859], ["O", "8c", 0.1044, 0.7063, 0.1276], ["O", "8c", 0.1695, 0.0741, 0.1664], ["O", "8c", 0.1737, 0.577, 0.6813], ["O", "8c", 0.2396, -0.0053, 0.8879]], "relaxed_in": "BLYP", "starting_structure": "a measured one from the Crystallography Open Database", "before_relaxation": {"space_group": "Pbca", "cell": {"a": 10.545, "b": 16.533, "c": 10.629}, "sites": [["K", "4a", 0, 0, 0], ["Ag", "4b", 0, 0, 0.5], ["Ag", "8c", 0.0185, 0.133, 0.2771], ["Ag", "8c", 0.0263, 0.632, 0.7862], ["Ag", "8c", 0.2149, 0.6259, 0.9903], ["Ag", "8c", 0.2156, 0.1233, 0.4781], ["Ag", "8c", 0.2449, 0.2462, 0.7547], ["V", "8c", 0.0012, 0.2316, 0.9866], ["V", "8c", 0.2405, 0.001, 0.7363], ["O", "8c", 0.0813, 0.6674, 0.421], ["O", "8c", 0.0836, 0.0002, 0.6836], ["O", "8c", 0.0892, 0.2055, 0.5844], ["O", "8c", 0.104, 0.1804, 0.8909], ["O", "8c", 0.104, 0.7136, 0.1089], ["O", "8c", 0.185, 0.0844, 0.1836], ["O", "8c", 0.1846, 0.5846, 0.6779], ["O", "8c", 0.2436, 0.0029, 0.8977]]}}, "measured": ["The calculation began from the structure of COD 1509622 (Jansen and Kovalevskiy, Zeitschrift fuer Anorganische und Allgemeine Chemie, 2006, doi:10.1002/zaac.200500411)."], "notes_on_the_results": {"notes": ["Relaxed KAg₁₁V₄O₁₆: space group Pbca, 128 atoms in the primitive cell, 16.48 Å³ per atom, 5.31 g/cm³", "Neighbours: K has 10 O (6 at 2.78 to 3.04 and 4 at 3.58 to 3.67 Å) and 4 Ag (2 at 3.57 and 2 at 3.64 Å) [2 more O at 4.06 Å]. Ag1 and Ag6 have 4 O (2 at 2.12 to 2.22 and 2 at 2.89 to 2.97 Å, the nearest two 176 to 180° apart) and 2 Ag at 3.08 to 3.17 Å [AgO₄, flat, with angles of 84 to 180°; more O from 3.38 Å]. Ag2 and Ag3 have 4 O (2 at 2.16 to 2.22 and 2 at 2.70 to 2.85 Å, the nearest two 173 to 174° apart) and 2 Ag at 2.93 to 3.17 Å [AgO₄, with angles of 86 to 174°]. Ag4 has 4 O at 2.36 to 2.61 Å and 1 Ag at 2.93 Å [AgO₄, with angles of 88 to 148°]. Ag5 has 4 O at 2.30 to 2.58 Å and 2 Ag at 3.11 and 3.16 Å [AgO₄, with angles of 86 to 149°]. V1 and V2 have 4 O at 1.69 to 1.80 Å [VO₄ tetrahedron]. O1 has 1 V at 1.69 Å, 3 Ag (1 at 2.43, 1 at 2.70 and 1 at 2.94 Å) and 1 K at 3.58 Å. O2 has 1 V at 1.75 Å and 3 Ag (1 at 2.12 and 2 at 2.85 Å). O3 and O4 have 1 V at 1.76 to 1.77 Å and 3 Ag (2 at 2.18 to 2.37 and 1 at 2.83 to 2.89 Å). O5 has 1 V at 1.80 Å and 3 Ag (2 at 2.22 and 1 at 2.57 Å). O6 has 1 V at 1.76 Å, 2 Ag at 2.16 and 2.36 Å and 1 K at 2.88 Å. O7 has 1 V at 1.74 Å, 2 Ag at 2.16 and 2.58 Å and 1 K at 3.04 Å. O8 has 1 V at 1.73 Å, 3 Ag (1 at 2.34, 1 at 2.61 and 1 at 2.97 Å) and 1 K at 2.78 Å. The shortest Ag–V distance is 3.19 Å and K–V 3.64 Å.", "DFT ends in this structure both from the starting structure and from a learned potential's guess.", "Formation energy: −1.350 eV per atom, from bcc K (space group Im-3m), fcc Ag (space group Fm-3m), bcc V (space group Im-3m) and O₂ molecules.", "Magnetism: no moments. No lower state came from starting with parallel or opposed spins.", "Band gap (BLYP): 1.23 eV, direct, at Γ."]}, "run_times": {"this_calculation": ["The learned potential PET-OMat, first guess at the structure, which DFT may not use (128 atoms): 26 s on 4 vCPUs (AMD EPYC).", "BLYP single point, 5 runs (128 atoms): from 19 s (4 k-points, light settings) to 3.8 min (8 k-points, spin-polarised) on 16 vCPUs, summing to 10 min.", "BLYP relaxation, 4 runs (128 atoms): from 56 s (12 k-points, 2 steps) to 3.9 min (18 k-points, 8 steps) on 16 vCPUs, summing to 9.5 min.", "BLYP single point with band energies, 2 runs (128 atoms, 8 k-points): 96 s (bands at 4 k-points) and 2.9 min (bands at 33 k-points) on 16 vCPUs.", "Together these used 6.4 vCPU-hours."]}}